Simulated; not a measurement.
{"formula": "CsNaVSe3", "space_group": "Cmcm", "property": "refractive index and optical absorption", "method": {"name": "r²SCAN+rVV10 by independent particles, moved to HSE06's gap, without excitons, local fields, phonons or spin–orbit coupling", "program": "dft", "known_error": "We have no test on magnets, and in our tests on 54 other crystals with direct gaps over 1.2 eV, it missed the refractive index measured below the gap by 3% on average."}, "notes": ["In a magnet one shift for all transitions is crude, and those within an ion's own shell, which colour many such crystals, are missing.", "HSE06 can open a false gap in a magnetic chalcogenide, pnictide or intermetallic compound of V, Cr, Fe, Co or Ni that is really a metal, or make a real gap far too wide: in one of our tests three times the measured one.", "The onsets share the error of HSE06's gap. In our tests on 44 magnetic insulators of 3d metals, HSE06 missed the measured gap, mostly an edge of absorption, by 0.7 eV on average, and was usually too wide.", "Coordinates of k are in the reciprocal axes of the conventional cell.", "The remaining notes are on the crystal's structure and ground state.", "Without a U, the gap in r²SCAN+rVV10 of a compound with moments on an open d shell can be several times too narrow.", "r²SCAN+rVV10 can choose the wrong magnetic order, or give one to a crystal that really has none."], "caution": "The crystal's structure or ground state is in some doubt; see the notes after the results.", "structure": {"cell": {"a": 7.45, "b": 13.233, "c": 7.061}, "sites": [["Cs", "4c", 0, 0.2495, 0.25], ["Na", "4c", 0, 0.5615, 0.25], ["V", "4c", 0, 0.9438, 0.25], ["Se", "4c", 0, 0.7736, 0.25], ["Se", "8e", 0.2153, 0, 0]], "relaxed_in": "r²SCAN+rVV10", "starting_structure": "a calculated one, made by putting other elements into a structure from the Materials Project or the Crystallography Open Database and relaxing it with the learned potential PET-OMat"}, "values": {"refractive_index_at_long_wavelengths": 2.57, "electronic_permittivity": 6.58, "refractive_index_at_589_nm": 2.73, "refractive_index_at_589_nm_by_polarisation": {"along a": 2.58, "along b": 3.06, "along c": 2.56}, "birefringence_at_long_wavelengths": 0.393, "birefringence_at_589_nm": 0.494, "abbe_number": null, "onset_of_direct_absorption_at_1_per_μm_eV": 1.52, "onset_above_band_gap_eV": 0.02, "onset_of_direct_absorption_at_10_per_μm_eV": 1.61, "direct_absorption_at_589_nm_per_μm": 13, "efficiency_of_an_ideal_solar_cell_0.5_μm_thick_by_direct_absorption_percent": 31.3}, "ground_state": {"method": "r²SCAN+rVV10", "program": "dft", "energy_above_hull_meV_per_atom": 37, "magnetic_order": "ferromagnetic", "kind_of_order_is_decided_in_this_method": false}, "notes_on_the_results": {"notes": ["Every transition is moved up by 0.42 eV, which makes the least direct gap 1.50 eV, as in HSE06. That is also its band gap.", "The transition across r²SCAN+rVV10's least direct gap, at a point near k = (0.25, 1, 0), is forbidden or nearly so: its Kane energy 2|p|²/m is under 0.01 eV. The first transition at that point whose mean Kane energy is 1 eV or more lies 1.08 eV higher.", "The polarisations' onsets lie close together: their spread, from where one reaches 1 per μm to where all do, is 0.03 eV.", "Up to 9 eV, the mean ε₂, smoothed by 0.1 eV, has 7 peaks, of which the lowest in energy and the most prominent are 4.1 at 1.9 eV, 5.6 at 3.2 eV, 4.1 at 5.0 eV and 4.9 at 6.2 eV.", "Light of 589 nm lies above the direct gap, so the index there is the real part of a complex one, which we haven't tested and which can change fast with the wavelength. The mean index doesn't rise from 656 nm to 486, where it is 2.97 and 2.55, so it has no Abbe number.", "Sunlight (AM1.5G) offers 29.1 mA/cm² above the band gap of 1.50 eV, of which a film 500 nm thick on a mirror, with no reflection at its front, absorbs 28.4. With only the radiative loss of a perfect absorber with that gap, a film's efficiency would be 31.3%.", "The remaining notes are on the crystal's structure and ground state.", "The magnetic order is undecided, since the lowest states are too close to rank with confidence.", "The gap depends on the order: in r²SCAN+rVV10 and on the same k-points, another state, with opposed spins and no net moment, has a gap that is 0.09 eV wider."]}, "run_times": {"this_property": ["HSE06 single point with band energies (12 atoms, 3×3×3 k-mesh, bands at 10 k-points, spin-polarised): 90 s on 16 vCPUs (Intel Xeon).", "r²SCAN+rVV10 single point with independent-particle optics (12 atoms, 192 k-points, 96-point k-mesh for the optics, 152 bands, k·p interpolation between the k-points, spin-polarised): 2.5 min on 16 vCPUs (Intel Xeon).", "r²SCAN+rVV10 single point with independent-particle optics (12 atoms, 192 k-points, 1 k-point for the optics, 30 empty bands, spin-polarised): 64 s on 16 vCPUs (Intel Xeon).", "Together these used 80 vCPU-minutes."]}}